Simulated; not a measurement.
{"formula": "ZrPd6Au5", "space_group": "Cmmm", "property": "Mössbauer parameters", "of": {"nucleus": "197Au"}, "method": {"name": "r²SCAN", "program": "dft", "known_error": "Those of linear gold(I) were 11 to 38% too small, and those of square-planar gold(III) up to 1.9 mm/s off, most of all where the measured one is near zero."}, "notes": ["Spin–orbit coupling is left out, which can move the gradients at and beside Au. In our tests it moved some heavy elements' by next to nothing, and Bi's in Bi₂Se₃ by over half."], "caution": "Some of these results are doubtful; see the notes after them.", "structure": {"cell": {"a": 4.12, "b": 12.295, "c": 7.747}, "sites": [["Zr", "2a", 0, 0, 0], ["Pd", "4l", 0, 0.5, 0.243], ["Pd", "8n", 0, 0.1648, 0.2477], ["Au", "2d", 0, 0, 0.5], ["Au", "4i", 0, 0.3327, 0], ["Au", "4j", 0, 0.3353, 0.5]], "relaxed_in": "r²SCAN", "starting_structure": "a calculated one from the Alexandria database"}, "values": {"sites": {"Au1": {"isomer_shift_mm_per_s": null, "quadrupole_splitting_mm_per_s": -0.4, "Vzz_1e21_V_per_m2": -3.63, "asymmetry": 0.46, "Vzz_axis": "along b"}, "Au2": {"isomer_shift_mm_per_s": null, "quadrupole_splitting_mm_per_s": -0.95, "Vzz_1e21_V_per_m2": -8.92, "asymmetry": 0.15, "Vzz_axis": "along c"}, "Au3": {"isomer_shift_mm_per_s": null, "quadrupole_splitting_mm_per_s": 0.36, "Vzz_1e21_V_per_m2": 3.37, "asymmetry": 0.22, "Vzz_axis": "along b"}}}, "ground_state": {"method": "r²SCAN", "program": "dft", "energy_above_hull_meV_per_atom": 0, "magnetic_order": "none"}, "notes_on_the_results": {"notes": ["The parameters are for atoms at rest. Velocities are for the γ ray of 77.3 keV. The splitting has the sign of eQVzz, for the ground level's tabulated quadrupole moment Q of +547 mb (Stone, IAEA, INDC(NDS)-0833, 2021). A site's number counts its element's sites in the structure's order.", "At Au1 the isomer shift comes out as +0.50 mm/s.", "At Au1, a coarser mesh of k-points changes the quadrupole splitting by 0.02 mm/s.", "At Au2 the isomer shift comes out as +2.28 mm/s.", "At Au3 the isomer shift comes out as +0.43 mm/s.", "At Au3, a coarser mesh of k-points changes the quadrupole splitting by 0.02 mm/s.", "By Löwdin's projections in the DFT code, Au1's d orbitals hold 9.75 electrons, and dxy + dx²−y² − (dxz + dyz)/2 − dz² is +0.01, with z along the axis of Vzz; Au2's d orbitals hold 9.66 electrons, and dxy + dx²−y² − (dxz + dyz)/2 − dz² is −0.03, with z along the axis of Vzz; Au3's d orbitals hold 9.75 electrons, and dxy + dx²−y² − (dxz + dyz)/2 − dz² is 0.00, with z along the axis of Vzz. These counts move charge from anions to cations, so they compare only between sites with like neighbours, and to about 0.03 electron. A positive imbalance makes Vzz more positive, but uneven p orbitals, which aren't counted, often outweigh it.", "The isomer shift is against a source in Pt, from the density at the nucleus by a straight line that is fitted to the measured shifts of 12 sites. It misses those by nearly a fifth of their range, so the shift isn't given as a value."]}, "run_times": {"this_property": ["r²SCAN single point with electric field gradients (12 atoms, 960 k-points): 76 s on 4 vCPUs (Intel Xeon).", "r²SCAN single point with electric field gradients on a coarser k-mesh as a check (12 atoms, 432 k-points): 33 s on 4 vCPUs (Intel Xeon).", "r²SCAN single point (12 atoms, 432 k-points): 70 s on 4 vCPUs (AMD EPYC).", "Together these used 12 vCPU-minutes."]}}